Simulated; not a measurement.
{"material": "amorphous SiO₂/largely crystalline HfO₂ with an oxide layer of 50% Mg and 50% Sc, at 10.9×10¹⁴ cations/cm²", "family": "thinner and thicker dipole layers between amorphous silica and largely crystalline hafnia", "design": {"dopant": "Sc", "codopant": "Mg", "share": 50, "cations": 12}, "added_cations_1e14_per_cm2": {"Mg": 5.44, "Sc": 5.44}, "method": "Learned potentials made this structure. NEP89 quenched the two films, and PET-MAD relaxed them, and then, with every mass set to 25 u, melted the middle of the stack at 5000 K, held it at 3200 K for 4.5 ps, cooled it to 1400 K in 9 ps and then to 100 K, and relaxed it. r²SCAN at 500 eV (PAW, Γ point, dipole correction) then relaxed it for up to 12 steps, towards 0.12 eV/Å. Atoms tagged 0 stayed where the potentials put them, and those tagged 2 moved as one body. The undoped stacks' and crystalline oxides' values were calculated beforehand in the DFT code, with the same PAW files. A threshold shift is the vacuum step of a blank, which is the same stack with a layer of HfO₂, less this stack's. The blank's layer has as many cations as this one. What HSE06 adds to the blank is taken from a blank with eight. No cell was tested for whether bonds still join the silica to the hafnia.", "check_against_measurements": "At this dose the method failed its check. With La, Al and Y, mean shifts from the blank were 0.37 V off, where predicting no shift gives 0.29, though the three came out in the measured order. From the stack with no layer, which wasn't the check's zero, they were 0.20 V off. The measured values were interpolated or scaled from other doses, and the other elements and quantities are unchecked at this one. Measured with Mg alone, in other stacks: −0.2 V (Ritzenthaler et al., ICICDT 2015) and −0.5 V (Sato et al., VLSI Symposium 2008), both at unknown doses. Measured with Sc alone, in other stacks: −0.05 V for a whole film of its oxide, with fixed charge taken out (Adachi et al., ECS Transactions 11(4), 157, 2007).", "limits": "There is no silicon channel, gate metal or fixed charge, and the layer was put at the interface by hand. The potentials have no explicit long-range electrostatics. PET-MAD's energies favour large dipoles more than r²SCAN's do, so it probably exaggerates differences between layers. The slab's free faces can set its gap. The melt's height is fixed by an assumed volume for each oxide, which the added thickness mostly repeats.", "note": "This is one small glass. Its step scatters from glass to glass by 0.6 to 1.2 V, depending on the layer, so only the mean of many is a prediction. A state's shares are as the DFT code divides it among the atoms, and another division would give other shares.", "zero_of_the_shifts": "The blank only adds HfO₂ to HfO₂, which should shift nothing, yet its vacuum step lies 0.41 ± 0.05 V from that of the stack with no layer, for an unknown cause. So the zero of these shifts is unsure by about that much, and those from the blank were mostly more negative than the measured ones.", "threshold_shift_of_all_cells_V": {"mean": -0.558, "standard_error": 0.078, "cells": 127, "mean_from_the_stack_with_no_layer": -0.146}, "r2SCAN": {"vacuum_step_hafnia_less_silica_eV": -0.081, "slab_gap_eV": 3.809, "highest_filled_state_shares": {"O": 0.95, "Si": 0.0, "Hf": 0.04, "Mg": 0.0, "Sc": 0.01}, "lowest_empty_state_shares": {"O": 0.58, "Si": 0.1, "Hf": 0.06, "Mg": 0.13, "Sc": 0.14}, "threshold_shift_V": -1.802, "largest_force_left_eV_per_angstrom": 0.106, "dopants": {"Mg": {"effective_coordination_number": 3.73, "oxygen_bond_angstrom": 1.987, "share_of_its_oxygens_on_Si": 0.84, "share_of_its_oxygens_on_Hf": 0.21}, "Sc": {"effective_coordination_number": 4.69, "oxygen_bond_angstrom": 2.058, "share_of_its_oxygens_on_Si": 0.44, "share_of_its_oxygens_on_Hf": 0.72}}, "Si_O_Si_bridges": 37, "oxygens_on_one_Si": 22, "O_O_bonds": 0}, "structure_from_the_learned_potentials": {"cell_angstrom": [10.5, 10.5, 30.0], "elements": "O O O Si O O O Si Si Si O O O O Si O O O O O O O O O O Si Si O O O Si Si O Si O O Si O O O Si Si Si O Si O O Si O O O O O O O O Si O Si O O Si Si O Si O Si Si O Si O O O Hf O O Hf O O Hf O O O Hf O O Hf Hf Hf O O Hf Hf O O O Hf Hf O O O O O O O Hf O Hf Hf Hf O O O O O O O Hf O O Hf O O Hf O Hf O O O Hf Hf O Hf O O O O O O O O Hf Hf O O Mg O O Mg Mg O O Sc Sc Mg Sc O Mg Sc O O O Sc O O O O O Mg Sc O", "tags": "100111011010110110000010100110101110001000001010011100100010110000110111221221111112122221112211212222122111121212221111221121111111212112222121111111111111111111111111111", "positions_angstrom": [[7.172, 9.984, 10.184], [8.244, 7.063, 5.485], [1.873, 1.411, 7.304], [9.983, 2.739, 14.796], [3.195, 9.221, 12.538], [2.47, 6.221, 10.505], [1.326, 9.439, 7.573], [6.842, 5.785, 11.247], [10.131, 2.793, 9.936], [7.905, 9.722, 8.78], [4.058, 1.454, 11.861], [9.821, 8.393, 6.763], [5.185, 6.027, 11.124], [3.63, 2.963, 15.982], [4.308, 3.884, 6.693], [0.857, 8.317, 11.984], [3.76, 3.882, 10.727], [9.495, 9.501, 9.11], [7.973, 9.884, 5.57], [5.726, 4.216, 5.97], [7.394, 2.097, 5.837], [3.8, 10.243, 7.798], [9.173, 10.165, 12.732], [7.485, 3.846, 7.886], [7.387, 5.843, 9.699], [7.238, 3.66, 6.274], [0.405, 1.994, 7.053], [9.276, 1.698, 10.957], [7.174, 4.424, 12.037], [1.698, 5.361, 8.04], [3.721, 5.395, 11.298], [2.68, 9.256, 8.421], [1.022, 3.018, 10.614], [1.901, 9.462, 11.562], [6.147, 2.809, 9.946], [7.784, 0.582, 7.899], [1.443, 4.853, 6.509], [3.001, 4.612, 5.999], [4.564, 0.488, 16.894], [8.394, 4.509, 5.495], [8.338, 4.94, 8.744], [3.43, 1.327, 7.694], [1.965, 6.646, 8.979], [0.536, 7.417, 9.036], [3.304, 9.653, 14.131], [4.382, 4.26, 8.297], [9.308, 4.172, 9.791], [0.031, 8.687, 8.166], [7.431, 8.528, 7.742], [2.415, 9.572, 10.012], [0.146, 4.208, 14.624], [4.28, 0.468, 14.208], [0.649, 3.451, 6.417], [0.347, 5.81, 5.706], [3.858, 8.544, 15.219], [4.195, 2.248, 6.606], [9.213, 5.822, 6.021], [9.158, 5.789, 7.648], [4.97, 1.545, 13.135], [9.852, 1.128, 6.173], [1.689, 9.904, 14.497], [10.089, 0.905, 12.197], [8.248, 0.815, 6.346], [3.086, 7.684, 8.36], [8.273, 8.459, 6.326], [10.147, 2.132, 8.449], [10.008, 5.696, 14.953], [4.717, 3.239, 9.537], [3.798, 1.894, 9.166], [4.637, 2.086, 16.998], [1.105, 0.428, 11.709], [3.106, 5.423, 12.807], [9.137, 1.063, 22.239], [5.214, 9.9, 22.94], [10.138, 5.956, 16.541], [3.94, 2.757, 24.138], [5.413, 6.22, 22.627], [4.025, 7.588, 17.961], [9.56, 7.925, 21.746], [1.713, 4.336, 20.396], [2.877, 5.484, 16.057], [10.328, 5.363, 20.206], [10.253, 2.754, 20.54], [2.833, 7.783, 23.884], [8.362, 2.884, 14.941], [1.045, 4.433, 22.445], [5.307, 2.687, 22.597], [7.767, 1.02, 23.776], [0.376, 6.429, 22.427], [1.106, 3.625, 18.416], [5.763, 5.634, 14.486], [4.995, 9.059, 17.053], [2.593, 4.436, 23.747], [3.394, 9.738, 24.333], [8.949, 3.985, 22.045], [7.336, 6.675, 21.691], [10.475, 2.631, 22.704], [10.304, 1.796, 18.872], [6.013, 8.168, 23.429], [6.862, 6.008, 24.125], [3.8, 4.34, 22.102], [6.328, 4.406, 22.22], [3.111, 5.257, 19.13], [8.727, 9.541, 23.738], [1.139, 8.378, 22.975], [6.918, 0.49, 19.99], [6.548, 8.085, 16.219], [8.287, 9.296, 16.973], [9.837, 6.245, 18.477], [7.988, 7.642, 23.299], [1.533, 0.857, 18.359], [9.136, 2.69, 24.257], [6.587, 8.982, 13.483], [1.462, 2.766, 24.31], [1.564, 6.191, 24.188], [1.117, 0.774, 22.769], [1.217, 7.236, 18.451], [7.152, 7.612, 19.941], [2.584, 9.221, 19.949], [7.912, 5.763, 19.156], [10.225, 9.87, 22.176], [3.867, 7.81, 22.226], [10.416, 10.374, 20.177], [7.101, 7.354, 14.423], [6.151, 0.077, 24.515], [2.78, 4.088, 17.566], [6.61, 9.221, 18.434], [6.1, 2.723, 16.877], [9.059, 8.08, 18.667], [3.346, 7.313, 20.03], [8.37, 3.974, 20.116], [0.428, 6.755, 14.12], [7.899, 4.334, 23.623], [2.266, 9.297, 17.154], [6.43, 0.959, 22.211], [2.005, 6.347, 21.142], [7.073, 2.522, 20.212], [6.661, 2.772, 24.106], [9.292, 6.066, 23.635], [3.817, 0.961, 22.262], [4.018, 6.048, 24.146], [0.903, 9.252, 18.779], [2.693, 1.156, 23.908], [7.611, 0.35, 15.948], [3.878, 2.536, 18.389], [7.435, 8.915, 11.768], [10.332, 1.915, 13.434], [8.439, 5.685, 14.489], [2.581, 2.045, 10.93], [7.552, 0.054, 14.052], [2.325, 2.506, 20.724], [10.277, 9.795, 17.04], [1.296, 0.316, 16.288], [4.024, 4.644, 14.569], [1.448, 6.524, 12.477], [6.994, 4.088, 13.921], [7.456, 7.021, 12.09], [7.087, 1.466, 10.877], [2.464, 7.388, 16.712], [6.561, 1.224, 12.796], [5.109, 3.071, 13.789], [7.151, 9.293, 21.086], [7.922, 2.123, 16.893], [8.801, 8.443, 15.079], [8.982, 3.316, 18.263], [5.03, 0.448, 19.803], [10.477, 1.938, 16.118], [5.286, 6.945, 20.328], [10.396, 8.702, 13.84], [3.154, 0.982, 19.863], [8.432, 0.743, 18.448]]}, "structure_after_r2SCAN": {"cell_angstrom": [10.5, 10.5, 30.0], "elements": "O O O Si O O O Si Si Si O O O O Si O O O O O O O O O O Si Si O O O Si Si O Si O O Si O O O Si Si Si O Si O O Si O O O O O O O O Si O Si O O Si Si O Si O Si Si O Si O O O Hf O O Hf O O Hf O O O Hf O O Hf Hf Hf O O Hf Hf O O O Hf Hf O O O O O O O Hf O Hf Hf Hf O O O O O O O Hf O O Hf O O Hf O Hf O O O Hf Hf O Hf O O O O O O O O Hf Hf O O Mg O O Mg Mg O O Sc Sc Mg Sc O Mg Sc O O O Sc O O O O O Mg Sc O", "tags": "100111011010110110000010100110101110001000001010011100100010110000110111221221111112122221112211212222122111121212221111221121111111212112222121111111111111111111111111111", "positions_angstrom": [[7.167, 10.008, 10.168], [8.244, 7.063, 5.485], [1.873, 1.411, 7.304], [9.983, 2.869, 14.711], [3.216, 9.281, 12.477], [2.473, 6.239, 10.494], [1.326, 9.439, 7.573], [6.841, 5.85, 11.192], [10.141, 2.82, 9.922], [7.905, 9.722, 8.78], [4.098, 1.515, 11.796], [9.821, 8.393, 6.763], [5.186, 6.095, 11.065], [3.417, 3.009, 15.846], [4.308, 3.884, 6.693], [0.855, 8.388, 11.954], [3.775, 3.919, 10.725], [9.495, 9.501, 9.11], [7.973, 9.884, 5.57], [5.726, 4.216, 5.97], [7.394, 2.097, 5.837], [3.8, 10.243, 7.798], [9.183, 10.21, 12.668], [7.485, 3.846, 7.886], [7.38, 5.877, 9.643], [7.238, 3.66, 6.274], [0.405, 1.994, 7.053], [9.284, 1.735, 10.926], [7.155, 4.481, 11.968], [1.698, 5.361, 8.04], [3.741, 5.437, 11.278], [2.68, 9.256, 8.421], [1.04, 3.068, 10.568], [1.902, 9.521, 11.536], [6.156, 2.825, 9.898], [7.784, 0.582, 7.899], [1.443, 4.853, 6.509], [3.001, 4.612, 5.999], [4.381, 0.599, 16.808], [8.394, 4.509, 5.495], [8.338, 4.94, 8.744], [3.43, 1.327, 7.694], [1.965, 6.646, 8.979], [0.536, 7.417, 9.036], [3.316, 9.765, 14.055], [4.382, 4.26, 8.297], [9.31, 4.19, 9.786], [0.031, 8.687, 8.166], [7.431, 8.528, 7.742], [2.412, 9.613, 9.989], [0.135, 4.33, 14.424], [4.336, 0.544, 14.137], [0.649, 3.451, 6.417], [0.347, 5.81, 5.706], [3.829, 8.643, 15.136], [4.195, 2.248, 6.606], [9.213, 5.822, 6.021], [9.158, 5.789, 7.648], [5.002, 1.635, 13.075], [9.852, 1.128, 6.173], [1.718, 10.09, 14.377], [10.097, 0.958, 12.164], [8.248, 0.815, 6.346], [3.086, 7.684, 8.36], [8.273, 8.459, 6.326], [10.147, 2.132, 8.449], [10.012, 5.796, 14.848], [4.709, 3.241, 9.543], [3.798, 1.894, 9.166], [4.478, 2.2, 16.854], [1.115, 0.495, 11.661], [3.133, 5.501, 12.784], [8.884, 1.235, 22.044], [4.96, 10.072, 22.744], [10.13, 5.982, 16.435], [3.686, 2.929, 23.942], [5.159, 6.392, 22.432], [3.935, 7.783, 17.842], [9.314, 8.081, 21.504], [1.6, 4.513, 20.276], [2.891, 5.601, 15.976], [10.186, 5.517, 20.059], [9.992, 2.908, 20.354], [2.579, 7.955, 23.688], [8.366, 3.006, 14.861], [0.792, 4.605, 22.249], [5.053, 2.859, 22.402], [7.513, 1.192, 23.58], [0.122, 6.601, 22.232], [0.978, 3.825, 18.297], [5.768, 5.721, 14.424], [4.962, 9.191, 16.958], [2.339, 4.608, 23.551], [3.14, 9.91, 24.137], [8.702, 4.161, 21.853], [7.12, 6.787, 21.524], [10.221, 2.803, 22.509], [10.208, 1.976, 18.694], [5.759, 8.341, 23.234], [6.608, 6.18, 23.929], [3.546, 4.512, 21.906], [6.074, 4.578, 22.025], [3.023, 5.401, 19.02], [8.473, 9.713, 23.542], [0.885, 8.55, 22.779], [6.764, 0.647, 19.86], [6.516, 8.193, 16.146], [8.231, 9.487, 16.876], [9.768, 6.381, 18.333], [7.734, 7.814, 23.103], [1.453, 1.001, 18.225], [8.882, 2.862, 24.061], [6.568, 9.043, 13.385], [1.208, 2.938, 24.114], [1.31, 6.364, 23.993], [0.863, 0.946, 22.573], [1.158, 7.358, 18.325], [7.051, 7.773, 19.824], [2.391, 9.393, 19.782], [7.815, 5.976, 18.964], [9.971, 10.042, 21.98], [3.613, 7.982, 22.03], [10.263, 10.547, 19.992], [7.08, 7.446, 14.371], [5.897, 0.249, 24.32], [2.679, 4.219, 17.478], [6.549, 9.388, 18.326], [5.922, 2.866, 16.634], [9.085, 8.27, 18.482], [3.158, 7.502, 19.883], [8.194, 4.124, 19.909], [0.47, 6.894, 14.116], [7.646, 4.506, 23.427], [2.071, 9.385, 16.982], [6.176, 1.131, 22.015], [1.816, 6.532, 21.008], [6.869, 2.692, 19.974], [6.407, 2.945, 23.91], [9.038, 6.238, 23.439], [3.563, 1.133, 22.066], [3.764, 6.22, 23.951], [0.705, 9.384, 18.589], [2.439, 1.328, 23.712], [7.444, 0.483, 15.835], [3.796, 2.691, 18.269], [7.524, 8.956, 11.732], [10.333, 1.972, 13.39], [8.453, 5.814, 14.374], [2.562, 2.061, 10.935], [7.522, 0.106, 13.974], [2.077, 2.631, 20.536], [10.175, 10.081, 16.854], [1.336, 0.535, 16.187], [4.023, 4.715, 14.538], [1.506, 6.629, 12.491], [6.986, 4.184, 13.857], [7.487, 7.074, 12.009], [7.087, 1.49, 10.835], [2.4, 7.505, 16.589], [6.59, 1.32, 12.741], [5.104, 3.158, 13.721], [7.086, 9.468, 20.961], [7.758, 2.271, 16.772], [8.767, 8.583, 14.993], [8.844, 3.478, 18.065], [4.866, 0.503, 19.697], [10.522, 2.151, 16.045], [5.134, 7.217, 20.181], [10.407, 8.829, 13.84], [2.973, 1.074, 19.756], [8.297, 0.909, 18.288]]}, "run_times": ["melt and quench of 2 cells with the learned potential PET-MAD, 64 runs (171 atoms): 2,186 to 6,576 s each on 4 vCPUs (AMD EPYC, Intel Xeon).", "r²SCAN relaxation, 127 runs (171 atoms): 106 to 808 s each on 16 vCPUs (AMD EPYC, Intel Xeon).", "HSE06 single point, 4 runs (171 atoms): 643 to 748 s each on 16 vCPUs (AMD EPYC)."]}